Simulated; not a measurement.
{"series": "B–O pairs in conductors", "what_changes": "the host", "about": "These values are gathered from the members' own records, and the series may have further members that aren't given here. A pair of members is compared in the methods that have both. The methods disagree on it if two put it in opposite orders, each by more than any stated margin, and it's otherwise too close to tell if one is within that margin. Signs are counted likewise. A percentage is null where the mean size is within the margin. Agreement between methods doesn't show that they're right.", "quantities": [{"quantity": "the greatest binding energy among the forms calculated, positive where the two attract, in eV", "methods_and_checks": [{"for": ["Al, with B (between the sites) and O (between the sites)"], "about": "Plane-wave PAW DFT in VASP 6.6.1, at 0 K and with no zero-point energy, in one periodic supercell of the ideal crystal. The learned potential PET-MAD proposed starts, and r²SCAN relaxed them. PBEsol and RPBE are single points on those structures, scaled to each one's own volume, and might themselves prefer others. r²SCAN is corrected to a denser k-mesh, on which the other two ran self-consistently. All three share r²SCAN's correction for elastic images. Against five measured pairs of substitutional metals in Cu and Ag, r²SCAN's mean error is 0.03 eV (29%), and it missed our mark on their differences, so close members may be out of order. It binds six measured pairs with interstitial guests in Nb and Ta 8 to 80% too weakly, which met our mark for two interstitials, and missed it for an interstitial with a substitutional guest. Compounds haven't been checked. In three tests in Al and Cu, a larger cell moved r²SCAN's values by 0.001 to 0.08 eV (2 to 60%)."}, {"for": ["Cu, with B (between the sites) and O (between the sites)", "Mo, with B (between the sites) and O (between the sites)", "Ru, with B (between the sites) and O (between the sites)"], "about": "Plane-wave PAW DFT in VASP 6.6.1, at 0 K and with no zero-point energy, in one periodic supercell of the ideal crystal. The learned potential PET-MAD proposed starts, and r²SCAN relaxed them. PBEsol and RPBE are single points on those structures, scaled to each one's own volume, and might themselves prefer others. All three share r²SCAN's corrections for a denser k-mesh and for elastic images. Against five measured pairs of substitutional metals in Cu and Ag, r²SCAN's mean error is 0.03 eV (29%), and it missed our mark on their differences, so close members may be out of order. It binds six measured pairs with interstitial guests in Nb and Ta 8 to 80% too weakly, which met our mark for two interstitials, and missed it for an interstitial with a substitutional guest. Compounds haven't been checked. In three tests in Al and Cu, a larger cell moved r²SCAN's values by 0.001 to 0.08 eV (2 to 60%)."}], "members": [{"member": "Al, with B (between the sites) and O (between the sites)", "note": "r²SCAN's are 3.22 Å apart.", "r²SCAN": 0.202, "PBEsol": 0.15, "RPBE": 0.152}, {"member": "Cu, with B (between the sites) and O (between the sites)", "note": "r²SCAN's are 1.35 Å apart. Its own record lists doubts.", "r²SCAN": 0.213, "PBEsol": 0.247, "RPBE": 0.41}, {"member": "Mo, with B (between the sites) and O (between the sites)", "note": "r²SCAN's are 2.92 Å apart. Its own record lists doubts.", "r²SCAN": 0.509, "PBEsol": 0.513, "RPBE": 0.477}, {"member": "Ru, with B (between the sites) and O (between the sites)", "note": "r²SCAN's are 4.14 Å apart. Its own record lists doubts.", "r²SCAN": 0.048, "PBEsol": 0.048, "RPBE": 0.051}], "agreement": {"margin": 0.02, "all methods": {"on_each_member's_sign": {"agree": 4, "disagree": 0}, "on_each_pair's_order": {"agree": 5, "disagree": 0, "too_close_to_tell": 1}}, "PBEsol against r²SCAN": {"on_each_member's_sign": {"agree": 4, "disagree": 0}, "on_each_pair's_order": {"agree": 5, "disagree": 0, "too_close_to_tell": 1}, "mean_difference": -0.0035, "mean_absolute_difference_as_percent_of_the_mean_size": 9.3, "mean_absolute_difference_in_changes_between_members_as_percent_of_their_mean_size": 18.8}, "RPBE against r²SCAN": {"on_each_member's_sign": {"agree": 4, "disagree": 0}, "on_each_pair's_order": {"agree": 5, "disagree": 0, "too_close_to_tell": 1}, "mean_difference": 0.0295, "mean_absolute_difference_as_percent_of_the_mean_size": 29.0, "mean_absolute_difference_in_changes_between_members_as_percent_of_their_mean_size": 55.7}}}, {"quantity": "the binding energy of the closest form calculated (r²SCAN's lowest of any within 0.15 Å of the least distance), positive where the two attract, in eV", "methods_and_checks": [{"for": ["Al, with B (between the sites) and O (between the sites)"], "about": "Plane-wave PAW DFT in VASP 6.6.1, at 0 K and with no zero-point energy, in one periodic supercell of the ideal crystal. The learned potential PET-MAD proposed starts, and r²SCAN relaxed them. PBEsol and RPBE are single points on those structures, scaled to each one's own volume, and might themselves prefer others. r²SCAN is corrected to a denser k-mesh, on which the other two ran self-consistently. All three share r²SCAN's correction for elastic images. Against five measured pairs of substitutional metals in Cu and Ag, r²SCAN's mean error is 0.03 eV (29%), and it missed our mark on their differences, so close members may be out of order. It binds six measured pairs with interstitial guests in Nb and Ta 8 to 80% too weakly, which met our mark for two interstitials, and missed it for an interstitial with a substitutional guest. Compounds haven't been checked. In three tests in Al and Cu, a larger cell moved r²SCAN's values by 0.001 to 0.08 eV (2 to 60%)."}, {"for": ["Cu, with B (between the sites) and O (between the sites)", "Mo, with B (between the sites) and O (between the sites)", "Ru, with B (between the sites) and O (between the sites)"], "about": "Plane-wave PAW DFT in VASP 6.6.1, at 0 K and with no zero-point energy, in one periodic supercell of the ideal crystal. The learned potential PET-MAD proposed starts, and r²SCAN relaxed them. PBEsol and RPBE are single points on those structures, scaled to each one's own volume, and might themselves prefer others. All three share r²SCAN's corrections for a denser k-mesh and for elastic images. Against five measured pairs of substitutional metals in Cu and Ag, r²SCAN's mean error is 0.03 eV (29%), and it missed our mark on their differences, so close members may be out of order. It binds six measured pairs with interstitial guests in Nb and Ta 8 to 80% too weakly, which met our mark for two interstitials, and missed it for an interstitial with a substitutional guest. Compounds haven't been checked. In three tests in Al and Cu, a larger cell moved r²SCAN's values by 0.001 to 0.08 eV (2 to 60%)."}], "members": [{"member": "Al, with B (between the sites) and O (between the sites)", "note": "r²SCAN's are 2.62 Å apart.", "r²SCAN": -0.564, "PBEsol": -0.514, "RPBE": -0.496}, {"member": "Cu, with B (between the sites) and O (between the sites)", "note": "r²SCAN's are 1.35 Å apart. Its own record lists doubts.", "r²SCAN": 0.213, "PBEsol": 0.247, "RPBE": 0.41}, {"member": "Mo, with B (between the sites) and O (between the sites)", "note": "r²SCAN's are 2.92 Å apart. Its own record lists doubts.", "r²SCAN": 0.509, "PBEsol": 0.513, "RPBE": 0.477}, {"member": "Ru, with B (between the sites) and O (between the sites)", "note": "r²SCAN's are 1.55 Å apart. Its own record lists doubts.", "r²SCAN": -1.228, "PBEsol": -1.154, "RPBE": -1.17}], "agreement": {"margin": 0.02, "all methods": {"on_each_member's_sign": {"agree": 4, "disagree": 0}, "on_each_pair's_order": {"agree": 6, "disagree": 0}}, "PBEsol against r²SCAN": {"on_each_member's_sign": {"agree": 4, "disagree": 0}, "on_each_pair's_order": {"agree": 6, "disagree": 0}, "mean_difference": 0.0405, "mean_absolute_difference_as_percent_of_the_mean_size": 6.4, "mean_absolute_difference_in_changes_between_members_as_percent_of_their_mean_size": 3.8}, "RPBE against r²SCAN": {"on_each_member's_sign": {"agree": 4, "disagree": 0}, "on_each_pair's_order": {"agree": 6, "disagree": 0}, "mean_difference": 0.0727, "mean_absolute_difference_as_percent_of_the_mean_size": 14.1, "mean_absolute_difference_in_changes_between_members_as_percent_of_their_mean_size": 11.6}}}]}